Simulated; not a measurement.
{"formula": "BaSr2Al2P4", "space_group": "C2/m", "property": "band gap", "method": {"name": "HSE06, without phonons or spin–orbit coupling, but for the values that name the coupling", "program": "dft", "known_error": "In our tests on 27 semiconductors to which it gave under 1 eV, HSE06 missed the measured gap by 0.2 eV on average."}, "notes": ["HSE06's band edges were sought on its k-mesh, at points where the ground state's bands lie at or near their edges, and where its own levels pointed to a narrower gap. So a place that symmetry doesn't fix is usually taken from those bands, and is only rough.", "Coordinates of k are in the reciprocal axes of the conventional cell."], "structure": {"cell": {"a": 16.608, "b": 4.011, "c": 8.479, "beta": 119.95}, "sites": [["Ba", "2a", 0, 0, 0], ["Sr", "4i", 0.1148, 0, 0.6508], ["Al", "4i", 0.3286, 0, 0.6201], ["P", "4i", 0.2246, 0, 0.2893], ["P", "4i", 0.4813, 0, 0.689]], "relaxed_in": "r²SCAN+rVV10", "starting_structure": "a calculated one from the Alexandria database"}, "values": {"band_gap_eV": 0.99, "gap_type": "indirect", "valence_top_at": "near k = (1, 0.14, 0)", "conduction_bottom_at": "zone-boundary point k = (1, 0, 0)", "least_direct_gap_eV": 1.19, "least_direct_gap_at": "zone-boundary point k = (1, 0, 0)", "band_gap_with_spin_orbit_eV": 0.99}, "ground_state": {"method": "r²SCAN+rVV10", "program": "dft", "energy_above_hull_meV_per_atom": 120, "band_gap_eV": 0.66, "magnetic_order": "none"}, "notes_on_the_results": {"notes": ["At their nearest, the two edges' k-points lie 0.22 Å⁻¹ apart.", "Spin–orbit coupling doesn't change the gap in r²SCAN on this structure, and so is taken not to change HSE06's."]}, "run_times": {"this_property": ["HSE06 single point with band energies (9 atoms, 80 k-points, bands at 4 k-points): 17 s on 16 vCPUs (AMD EPYC).", "r²SCAN single point, 2 runs (9 atoms): 7 s (40 k-points) and 16 s (200 k-points) on 4 vCPUs (AMD EPYC).", "r²SCAN single point with band energies (9 atoms, 108 k-points, bands at 147 k-points): 9 s on 16 vCPUs (AMD EPYC).", "r²SCAN single point with band energies (9 atoms, 108 k-points, bands at 13 k-points): 10 s on 4 vCPUs (AMD EPYC).", "r²SCAN+SOC single point with band energies (9 atoms, 64 k-points, with a search for the band edges over many further k-points): 17 s on 16 vCPUs (AMD EPYC).", "Together these used 14 vCPU-minutes.", "Of these, the runs added for a study of the band edges with spin–orbit coupling (methods run: r²SCAN, r²SCAN+SOC) used 9.1 vCPU-minutes.", "A calculation may also rest on runs that weren't added for it."]}}